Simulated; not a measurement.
{"formula": "C15H18N2O4S", "space_group": "P-1", "property": "relaxed structure and formation energy", "method": {"name": "r²SCAN+rVV10", "program": "dft", "known_error": "On molecular and organic crystals with hydrogen in our tests, none with a Hubbard U, it put 14 formation energies 0.1 eV per atom below their measured enthalpies, and made volumes 5% too small, on average. Its competing phases and elements may have used any of our builds. Put on one zero, their energies agreed within 0.13 meV per atom in nine of ten, but about one magnetic run in fifty ended in another state."}, "notes": ["DFT took every step of the relaxation. No distortion of lower symmetry was looked for, except any that an order of spins or orbitals brings, so the crystal may be unstable against one.", "The hull is built from a list of measured and predicted phases of these elements, in the same method. Most of those were relaxed by a learned potential and then loosely by DFT, which in a few left the potential's cell as it was.", "The formation energy leaves out zero-point energy, which matters with so much hydrogen, and in our tests those of compounds rich in N–H bonds lay 0.06 to 0.19 eV per atom below their measured enthalpies.", "The cohesive energy is relative to free atoms, and not to free molecules.", "An organic compound can lie far above the hull and still keep, since its bonds change only over high barriers.", "The groups are judged by their atoms' distances, and leave out bonds to metals.", "A label such as C1 counts that element's sites, in the structure's order.", "The formation energy is relative to graphite, H₂ molecules, O₂ molecules, N₂ molecules and orthorhombic S₈.", "Our list of phases has no other structure of this formula, so none was compared.", "In a crystal of molecules, the gap in r²SCAN+rVV10 was typically 35 to 45% narrower than by G₀W₀ in our tests."], "structure": {"cell": {"a": 8.088, "b": 9.72, "c": 10.288, "alpha": 94.61, "beta": 108.71, "gamma": 107.03}, "sites": [["C", "2i", 0.0085, 0.1233, 0.1744], ["C", "2i", 0.0159, 0.0864, 0.7094], ["C", "2i", 0.1787, 0.99, 0.9056], ["C", "2i", 0.1898, 0.1243, 0.839], ["C", "2i", 0.2273, 0.6383, 0.1483], ["C", "2i", 0.2291, 0.6288, 0.7217], ["C", "2i", 0.2375, 0.642, 0.859], ["C", "2i", 0.2464, 0.5062, 0.6553], ["C", "2i", 0.253, 0.6158, 0.2955], ["C", "2i", 0.2546, 0.5287, 0.932], ["C", "2i", 0.2612, 0.3994, 0.8628], ["C", "2i", 0.2622, 0.393, 0.7265], ["C", "2i", 0.2687, 0.2721, 0.9303], ["C", "2i", 0.3162, 0.0357, 0.8362], ["C", "2i", 0.4164, 0.0934, 0.3216], ["H", "2i", -0.0091, 0.7648, 0.8057], ["H", "2i", 0.0413, 0.1112, 0.6148], ["H", "2i", 0.0736, 0.8558, 0.27], ["H", "2i", 0.1013, 0.1224, 0.1171], ["H", "2i", 0.1209, 0.5982, 0.3103], ["H", "2i", 0.2304, 1.004, 0.0183], ["H", "2i", 0.3533, 0.7168, 0.3662], ["H", "2i", 0.2115, 0.7173, 0.6669], ["H", "2i", 0.2339, 0.7401, 0.9127], ["H", "2i", 0.2493, 0.4981, 0.5505], ["H", "2i", 0.2795, 0.2983, 0.6768], ["H", "2i", 0.2905, 0.977, 0.7339], ["H", "2i", 0.3039, 0.4589, 0.1165], ["H", "2i", 0.3021, 0.525, 0.3222], ["H", "2i", 0.3566, 0.9751, 0.2829], ["H", "2i", 0.4189, 0.1538, 0.237], ["H", "2i", 0.4607, 0.0864, 0.9035], ["H", "2i", 0.4446, 0.8807, 0.6012], ["O", "2i", 0.1772, 0.739, 0.1044], ["O", "2i", 0.3077, 0.0868, 0.534], ["O", "2i", 0.3304, 0.3061, 0.4226], ["O", "2i", 0.3356, 0.2851, 0.0583], ["N", "2i", 0.0672, 0.0747, 0.3091], ["N", "2i", 0.2649, 0.5389, 0.0704], ["S", "2i", 0.2849, 0.1498, 0.4097]], "relaxed_in": "r²SCAN+rVV10", "before_relaxation": {"source": "a measured one from the Crystallography Open Database", "space_group": "P-1", "cell": {"a": 8.239, "b": 9.887, "c": 10.529, "alpha": 95.16, "beta": 109.34, "gamma": 104.54}, "sites": [["C", "2i", 0.0016, 0.121, 0.1761], ["C", "2i", 0.008, 0.0877, 0.7163], ["C", "2i", 0.1784, 0.9874, 0.9016], ["C", "2i", 0.1819, 0.12, 0.8397], ["C", "2i", 0.2358, 0.6307, 0.1522], ["C", "2i", 0.2436, 0.6215, 0.7369], ["C", "2i", 0.2484, 0.6337, 0.8697], ["C", "2i", 0.2525, 0.4984, 0.6693], ["C", "2i", 0.2553, 0.6041, 0.2944], ["C", "2i", 0.257, 0.5197, 0.938], ["C", "2i", 0.2578, 0.3908, 0.868], ["C", "2i", 0.2588, 0.3843, 0.735], ["C", "2i", 0.2602, 0.2627, 0.9316], ["C", "2i", 0.3066, 0.0323, 0.8298], ["C", "2i", 0.4126, 0.0943, 0.327], ["H", "2i", 0.011, 0.7848, 0.8069], ["H", "2i", 0.0315, 0.1169, 0.637], ["H", "2i", 0.0736, 0.8651, 0.2644], ["H", "2i", 0.0827, 0.1236, 0.1268], ["H", "2i", 0.1696, 0.5154, 0.2884], ["H", "2i", 0.2277, 0.9988, 0.0017], ["H", "2i", 0.2337, 0.6798, 0.3437], ["H", "2i", 0.2341, 0.6975, 0.6919], ["H", "2i", 0.246, 0.7185, 0.9139], ["H", "2i", 0.2542, 0.4929, 0.5811], ["H", "2i", 0.2639, 0.301, 0.6898], ["H", "2i", 0.2805, 0.976, 0.7411], ["H", "2i", 0.2924, 0.4606, 0.1132], ["H", "2i", 0.3751, 0.6, 0.3416], ["H", "2i", 0.3855, 0.9926, 0.3099], ["H", "2i", 0.3909, 0.1274, 0.2418], ["H", "2i", 0.4337, 0.0719, 0.8856], ["H", "2i", 0.4632, 0.8636, 0.6147], ["O", "2i", 0.1962, 0.7344, 0.1126], ["O", "2i", 0.2977, 0.0804, 0.5282], ["O", "2i", 0.3066, 0.2938, 0.4218], ["O", "2i", 0.3237, 0.2717, 0.0562], ["N", "2i", 0.0666, 0.0692, 0.3056], ["N", "2i", 0.2651, 0.5287, 0.0739], ["S", "2i", 0.274, 0.1429, 0.4082]]}}, "values": {"formation_energy_eV_per_atom": -0.226, "energy_above_hull_meV_per_atom": 214, "cohesive_energy_eV_per_atom": 4.77, "band_gap_eV": 3.01, "gap_is_direct": false, "least_direct_gap_eV": 3.05, "density_g_per_cm3": 1.49, "volume_Å3_per_atom": 8.98, "magnetic_order": "none", "covalent_groups_of_non_metals_per_formula_unit": {"C15H18N2O4S": 1}, "dimensions_of_bonding": 0, "is_polar": false, "nearest_neighbours_Å": {"H–N": 1.02, "C–H": 1.08, "C–O": 1.23, "C–N": 1.37, "C–C": 1.38, "O–S": 1.44}, "neighbours": {"C1 and C2": "2 H at 1.09 to 1.10 Å (108 to 110° apart), 1 N at 1.48 Å and 1 C at 1.50 to 1.52 Å (N–C–C 103°)", "C3": "1 H at 1.08 Å and 3 C (1 at 1.49, 1 at 1.50 and 1 at 1.51 Å)", "C4": "4 C (1 at 1.49, 1 at 1.51 and 2 at 1.52 Å)", "C5": "1 O at 1.23 Å, 1 N at 1.37 Å and 1 C at 1.50 Å", "C6, C7, C8 and C12": "1 H at 1.08 Å and 2 C at 1.38 to 1.40 Å (C–C–C 119 to 122°)", "C9": "3 H at 1.09 Å and 1 C at 1.50 Å", "C10": "1 N at 1.39 Å and 2 C at 1.40 and 1.42 Å", "C11": "3 C (1 at 1.40, 1 at 1.42 and 1 at 1.47 Å)", "C13": "1 O at 1.23 Å and 2 C at 1.47 and 1.49 Å", "C14": "2 H at 1.08 Å (116° apart) and 2 C at 1.49 and 1.52 Å (C–C–C 60°)", "C15": "3 H at 1.09 Å and 1 S at 1.77 Å", "H1, H2, H3, H4, H5, H6, H7, H8, H9, H10, H11, H12, H14, H15, H16, H17 and H18": "1 C at 1.08 to 1.10 Å", "H13": "1 N at 1.02 Å, facing 1 O at 1.86 Å (N–H···O 136°)", "O1 and O4": "1 C at 1.23 Å", "O2 and O3": "1 S at 1.44 Å", "N1": "2 C at 1.48 Å (111° apart) and 1 S at 1.63 Å", "N2": "1 H at 1.02 Å and 2 C at 1.37 and 1.39 Å (C–N–C 129°)", "S": "2 O at 1.44 Å (119° apart), 1 N at 1.63 Å and 1 C at 1.77 Å"}, "lowest_mixture_of_other_formulas": [{"formula": "C", "share_of_atoms": 0.362}, {"formula": "H2O", "space_group": "R-3", "share_of_atoms": 0.3, "formation_energy_eV_per_atom": -1.067, "structure_is_from": "the Materials Project"}, {"formula": "(NH4)2S", "space_group": "Fm-3m", "share_of_atoms": 0.275, "formation_energy_eV_per_atom": -0.377, "structure_is_from": "OQMD"}, {"formula": "CH4", "space_group": "I-43m", "share_of_atoms": 0.062, "formation_energy_eV_per_atom": -0.258, "structure_is_from": "the Materials Project"}], "energy_above_that_mixture_meV_per_atom": 214}, "measured": ["The calculation began from the structure of COD 1544699 (Zheng et al., Organic letters, 2016, doi:10.1021/acs.orglett.6b02710)."], "notes_on_the_results": {"notes": ["Its volume ends 7% smaller than in the measured structure from which it began. The calculation leaves out thermal and zero-point expansion.", "The strongest bonds, judged by their lengths, form separate C₁₅H₁₈O₄N₂S groups, and the shortest contact between those is H–H at 2.02 Å. Between atoms other than H it is C–O at 3.12 Å.", "No moments survive from a start with parallel spins.", "The band gap is indirect, from a point near k = (0.36, 0.38, −0.54) to Γ. The least direct gap lies at a point near k = (0.07, 0.43, −0.25). Here k is in the reciprocal axes of the conventional cell."]}, "run_times": {"relaxation_and_ground_state": ["The learned potential PET-MAD, first guess at the structure, which DFT may not use (80 atoms): 99 s on 4 vCPUs (AMD EPYC).", "r²SCAN+rVV10 single point, 2 runs (80 atoms, 12 k-points, spin-polarised): 28 to 37 s each on 16 vCPUs (Intel Xeon).", "r²SCAN+rVV10 relaxation, 6 runs (80 atoms): from 10 s (18 k-points, 2 steps) to 2.6 min (18 k-points, 13 steps) on 16 vCPUs, summing to 7.2 min.", "r²SCAN+rVV10 single point with band energies, 2 runs (80 atoms, 18 k-points): 14 s (bands at 39 k-points) and 77 s (bands at 69 k-points) on 16 vCPUs.", "Together these used 2.7 vCPU-hours."]}}